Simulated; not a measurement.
{"formula": "YTiP", "space_group": "Pnma", "property": "plasma frequency and Fermi velocity", "method": {"name": "r²SCAN", "program": "The DFT code and BoltzTraP2 26.3.1", "known_error": "In our tests on 28 metals, its plasma frequencies missed the measured ones by 13% in the median and were mostly too high, most of all in the magnets Fe and FeSn, at 1.7 and 2.6 times the measured."}, "notes": ["BoltzTraP2 interpolated the bands from 942 irreducible k-points. The sums over the Fermi surface are at 300 K, without spin–orbit coupling. The plasma frequency is Drude's, unscreened. All electrons are taken to have one mean free path λ, which isn't calculated. Correlations that make electrons heavier are left out.", "These are the figures of the magnetic order that is given, and can change much with that order.", "The remaining notes are on the crystal's structure and ground state.", "A non-collinear magnetic order, of which none was calculated, may be lower.", "r²SCAN can give a metal moments that are too large, or that the real one lacks, and can choose the wrong order."], "caution": "Some of these results are doubtful; see the notes after them.", "values": {"plasma_frequency_eV": 0.62, "rms_fermi_velocity_1e5_m_per_s": 1.62, "resistivity_times_mean_free_path_1e-16_ohm_m2": 232, "lowest_plasma_frequency_eV": 0.54, "highest_plasma_frequency_eV": 0.72, "resistivity_times_mean_free_path_along_best_axis_1e-16_ohm_m2": 186, "resistivity_times_mean_free_path_along_worst_axis_1e-16_ohm_m2": 273}, "structure": {"cell": {"a": 7.002, "b": 3.842, "c": 8.483}, "sites": [["Y", "4c", 0.0458, 0.25, 0.1692], ["Ti", "4c", 0.1263, 0.25, 0.5549], ["P", "4c", 0.2604, 0.25, 0.8668]], "relaxed_in": "r²SCAN", "starting_structure": "a calculated one from the Alexandria database"}, "ground_state": {"method": "r²SCAN", "program": "dft", "energy_above_hull_meV_per_atom": 66, "magnetic_order": "antiferromagnetic"}, "notes_on_the_results": {"notes": ["The plasma frequency is 0.72 eV along a, 0.59 along c and 0.54 along b, with a root mean square of 0.62. On their own k-mesh, these sums have 0.11 states per eV and atom at the Fermi level.", "The resistivity times λ is 186 × 10⁻¹⁶ Ω m² along a, 256 along c and 273 along b, with a harmonic mean of 232.", "In this method it has few carriers, whose number rests on a slight overlap of the bands, so these figures are only rough.", "The remaining notes are on the crystal's structure and ground state.", "Another structure of this formula, one from OQMD in space group P4/nmm, lies 46 meV per atom below the crystal.", "In its magnetic order, a distortion strains the crystal by up to 0.5% and shifts atoms by up to 0.02 Å, which is averaged out in the structure that is given.", "The ground state's bands, in r²SCAN, touch or overlap only slightly, and that functional can close a real gap."]}, "run_times": {"this_property": ["r²SCAN single point with band energies, 8 runs (24 atoms, 200 k-points, spin-polarised): from 59 s (bands at 143 k-points) to 4.8 min (bands at 320 k-points) on 16 vCPUs, summing to 23 min.", "BoltzTraP2, band interpolation and Boltzmann transport, 4 runs (24 atoms, 20 bands): from 4 s (53 irreducible k-points) to 7 s (942 irreducible k-points) on 4 vCPUs, summing to 20 s.", "Together these used 6.1 vCPU-hours."]}}